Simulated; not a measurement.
{"formula": "Ti4RuRh3", "space_group": "P4/mmm", "property": "electric field gradients and quadrupole couplings", "method": {"name": "r²SCAN", "program": "dft", "known_error": "In our tests on 74 crystals, 83 quadrupole couplings of various elements lay typically 10% from the measured ones, and within 25% four times in five, though small ones can be far off."}, "notes": ["The gradients are for atoms at rest. Vzz is the tensor's principal value of largest size. A coupling is the size of eQVzz/h, for the isotope's tabulated quadrupole moment Q (Stone, IAEA, INDC(NDS)-0833, 2021). A site's number counts its element's sites in the structure's order."], "caution": "Some of these results are doubtful; see the notes after them.", "values": {"sites": {"Ti1": {"Vzz_1e21_V_per_m2": 0.16, "asymmetry": 0.0, "Vzz_axis": "along c", "isotope": "49Ti", "quadrupole_coupling_size_MHz": 0.967, "highest_NQR_line_MHz": 0.207}, "Ti2": {"Vzz_1e21_V_per_m2": 0.53, "asymmetry": 0.0, "Vzz_axis": "along c", "isotope": "49Ti", "quadrupole_coupling_size_MHz": 3.19, "highest_NQR_line_MHz": 0.683}, "Ru": {"Vzz_1e21_V_per_m2": -0.9, "asymmetry": 0.0, "isotope": "101Ru", "quadrupole_coupling_size_MHz": 9.99, "highest_NQR_line_MHz": 3.0}, "Rh1": {"Vzz_1e21_V_per_m2": -2.33, "asymmetry": 0.0}, "Rh2": {"Vzz_1e21_V_per_m2": -2.62, "asymmetry": 0.0}}}, "structure": {"cell": {"a": 3.118, "c": 12.058}, "sites": [["Ti", "2g", 0, 0, 0.124], ["Ti", "2g", 0, 0, 0.3751], ["Ru", "1c", 0.5, 0.5, 0], ["Rh", "1d", 0.5, 0.5, 0.5], ["Rh", "2h", 0.5, 0.5, 0.2511]], "relaxed_in": "r²SCAN", "starting_structure": "a calculated one from the Alexandria database"}, "ground_state": {"method": "r²SCAN", "program": "dft", "energy_above_hull_meV_per_atom": 31, "magnetic_order": "none"}, "notes_on_the_results": {"notes": ["At Ti1, a coarser mesh of k-points changes the gradient by 9%.", "At Ru, Rh1 and Rh2, a coarser mesh of k-points may change the gradient by up to a quarter, or by 0.04 × 10²¹ V/m² where it is small."]}, "run_times": {"this_property": ["r²SCAN single point with electric field gradients (8 atoms, 3,380 k-points): 17 s on 16 vCPUs (AMD EPYC).", "r²SCAN single point with electric field gradients (8 atoms, 1,600 k-points): 39 s on 4 vCPUs (AMD EPYC).", "Together these used 7.1 vCPU-minutes."]}}